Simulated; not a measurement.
{"formula": "Ra(HF2)2", "space_group": "Fddd", "property": "refractive index and optical absorption", "method": {"name": "r²SCAN by independent particles, moved to HSE06's gap, without excitons, local fields, phonons or spin–orbit coupling", "program": "dft", "known_error": "In our tests on 54 crystals with direct gaps over 1.2 eV, it missed the refractive index measured below the gap by 3% on average, while Abbe numbers were about a quarter too high, and absorption near the edge was often only half the measured."}, "notes": ["The onsets rest on HSE06's gap, which is too narrow in such halides, and leave out excitons, which lower a real edge and so take back part of that error. In our tests on five, that gap lay from 1.5 eV under the measured edge of absorption to 0.3 above it.", "The remaining notes are on the crystal's structure and ground state.", "Nearly all the compounds of Ra from which the hull is built are copies of like elements' compounds, so a missing competing phase is likelier than usual.", "The gap of a halide in r²SCAN is typically 25 to 35% too narrow, by our tests.", "With spin–orbit coupling a gap in r²SCAN is usually too narrow, so it needn't be nearer the real one than the gap without."], "caution": "Some of these results are doubtful; see the notes after them.", "structure": {"origin_choice": 2, "cell": {"a": 5.887, "b": 11.709, "c": 13.018}, "sites": [["Ra", "8a", 0.125, 0.125, 0.125], ["H", "16g", 0.125, 0.125, 0.4951], ["F", "32h", 0.0217, 0.312, 0.0032]], "relaxed_in": "r²SCAN", "starting_structure": "a guess, made by putting other elements into another crystal's structure, with its cell estimated from like compounds, by learned potentials and a fit to DFT's volumes"}, "values": {"refractive_index_at_long_wavelengths": 1.4, "electronic_permittivity": 1.96, "refractive_index_at_589_nm": 1.41, "refractive_index_at_589_nm_by_polarisation": {"along a": 1.42, "along b": 1.41, "along c": 1.39}, "birefringence_at_long_wavelengths": 0.032, "birefringence_at_589_nm": 0.032, "abbe_number": 110, "onset_of_direct_absorption_at_1_per_μm_eV": 9.09, "onset_above_band_gap_eV": 0.19, "onset_of_direct_absorption_at_10_per_μm_eV": 9.91, "direct_absorption_at_589_nm_per_μm": 0, "efficiency_of_an_ideal_solar_cell_0.5_μm_thick_by_direct_absorption_percent": 0.0}, "ground_state": {"method": "r²SCAN", "program": "dft", "energy_above_hull_meV_per_atom": 0, "magnetic_order": "none"}, "notes_on_the_results": {"notes": ["Every transition is moved up by 1.31 eV, which makes the least direct gap 8.92 eV, as in HSE06. The band gap in HSE06 is 8.90 eV, and without phonons nothing is absorbed between the two.", "The transition across r²SCAN's least direct gap, at Γ, is forbidden or nearly so: its Kane energy 2|p|²/m is under 0.01 eV. The first transition at that point whose mean Kane energy is 1 eV or more lies 0.30 eV higher.", "Some polarisation reaches 1 per μm at 8.99 eV, and at 9.22 eV all of them do, a spread of 0.23 eV. By axis, it is first reached at 9.16 eV along a, 8.99 eV along b and 9.22 eV along c.", "Up to 16 eV, the mean ε₂, smoothed by 0.1 eV, has a peak of 2.0 at 13.3 eV.", "Spin–orbit coupling, which is left out, narrows the least direct gap by 0.21 eV, and may move the onsets by as much."]}, "run_times": {"this_property": ["HSE06 single point with band energies (14 atoms, 45 k-points, bands at 5 k-points): 10 s on 16 vCPUs (AMD EPYC).", "r²SCAN single point with independent-particle optics, 2 runs (14 atoms, 96 k-points): 42 s (1 k-point for the optics, 48 empty bands) and 4.0 min (67 empty bands, k·p interpolation between the k-points) on 4 vCPUs (Intel Xeon).", "Together these used 21 vCPU-minutes."]}}